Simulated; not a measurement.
{"formula": "NiCoCm2O6", "space_group": "R-3", "property": "magnetic ground state among collinear orders", "method": {"name": "r²SCAN+U (U = 2.4 eV on Ni and 2.3 eV on Co)", "program": "dft", "known_error": "On oxides and halides with a U in our tests, it told rightly whether a magnet has a net moment or is an antiferromagnet in 158 of 184, missed measured ordered moments by 0.3 μB on average, and gave an order to 10 of 11 that really have none."}, "notes": ["The moments are spins alone, and a site's is that within a sphere whose radius is about 0.4 of its atom's shortest bond.", "The values with spin–orbit coupling rest on a further run, with no atom moved and the spins started along c. All the others leave it out.", "Nearly all the compounds of Cm from which the hull is built are copies of like elements' compounds, so a missing competing phase is likelier than usual.", "In our tests on oxides, the gap in r²SCAN with a U missed measured ones by 0.5 eV on average, and was about as often too wide as too narrow.", "With spin–orbit coupling a gap in r²SCAN+U is usually too narrow, so it needn't be nearer the real one than the gap without."], "caution": "Some of these results are doubtful; see the notes after them.", "structure": {"cell": {"a": 5.474, "c": 12.797}, "sites": [["Ni", "3a", 0, 0, 0], ["Co", "3b", 0, 0, 0.5], ["Cm", "6c", 0, 0, 0.2517], ["O", "18f", 0.0138, 0.4314, 0.2496]], "relaxed_in": "r²SCAN+U (U = 2.4 eV on Ni and 2.3 eV on Co)", "starting_structure": "a guess, made by putting other elements into another crystal's structure, with its cell estimated from like compounds, by learned potentials and a fit to DFT's volumes"}, "values": {"magnetic_order": "ferrimagnetic", "kind_of_order_is_decided_in_this_method": true, "net_moment_μB_per_formula_unit": 3.0, "magnetisation_T": 0.32, "site_moments_μB": {"Ni": 1.55, "Co": 1.4, "Cm": [6.37, -6.37]}, "with_spin_orbit": {"sizes_of_spin_moments_μB": {"Ni": 1.55, "Co": 1.41, "Cm": 6.19}, "net_spin_moment_μB_per_formula_unit": 3.0}, "without_it_on_the_same_k_points": {"sizes_of_spin_moments_μB": {"Ni": 1.55, "Co": 1.4, "Cm": 6.38}, "net_spin_moment_μB_per_formula_unit": 3.0}, "list_of_orders": [{"order": "the ground state's order (spins opposed in half of the Cm–Co pairs at 3.19 Å, half of the Cm–Ni pairs at 3.22 Å, half at 3.33 Å, none of the Co–Ni pairs at 3.82 Å and none of the Cm–Cm pairs at 5.32 Å)", "energy_meV_per_magnetic_atom": -2.2}, {"order": "parallel spins", "energy_meV_per_magnetic_atom": 0}, {"order": "Cm opposed to Ni and Co (spins opposed in all of the Cm–Co pairs at 3.19 Å, all of the Cm–Ni pairs at 3.22 Å, all at 3.33 Å, none of the Co–Ni pairs at 3.82 Å and none of the Cm–Cm pairs at 5.32 Å)", "energy_meV_per_magnetic_atom": 9.9}, {"order": "Co and Cm opposed to Ni (spins opposed in none of the Cm–Co pairs at 3.19 Å, all of the Cm–Ni pairs at 3.22 Å, all at 3.33 Å, all of the Co–Ni pairs at 3.82 Å and none of the Cm–Cm pairs at 5.32 Å) (0.8 μB on Co)", "energy_meV_per_magnetic_atom": 72}]}, "ground_state": {"method": "r²SCAN+U", "program": "dft", "energy_above_hull_meV_per_atom": 32}, "notes_on_the_results": {"notes": ["By their coarse meshes of k-points, the list's energies can be several meV off.", "One compound that might be among its lowest competing phases, Co₃Cm₄O₁₀ (structure by analogy, space group P2_1/c, with 68 atoms in its primitive cell), went uncalculated, so the energy above the hull may be too low.", "Another structure of this formula, one built by analogy with a form of Sm₂NiCoO₆, in space group P2_1/c, lies 13 meV per atom below the crystal.", "Spins are opposed in half of the Cm–Co pairs at 3.18 Å and in half of the Cm–Ni pairs at 3.22 Å. The pairs that O bridges at over 140° are Co–O–Ni at 3.81 Å (155°), all parallel; and Cm–O–Cm at 5.31 Å (162°), all parallel.", "This is the lowest state found from 19 collinear starts. The list's distances and energies, per Ni or Co or Cm atom, are from rougher runs with fewer k-points, on the structure relaxed from parallel spins. With the two compared states relaxed and with the full k-points, this state lies 2.7 meV per Ni or Co or Cm atom below parallel spins. The list leaves out further states, from +25 up.", "The electrons with a U may settle in several states, and this is the lowest that a search found in this cell."]}}